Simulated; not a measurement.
{"formula": "SnO", "space_group": "P4/nmm", "property": "relaxed structure and ground state", "method": {"name": "PBE", "program": "VASP 6.6.1", "in_general": "The crystal is relaxed with density functional theory in VASP, a plane-wave PAW code, using PBE, a GGA functional, with spin. DFT starts from a learned potential's guess (PET-MAD or PET-OMat) where that lies near the starting structure, and from the starting structure too where the guess goes far. A few collinear magnetic orders are tried wherever a moment survives, and the relaxation keeps the starting symmetry unless such an order lowers it. All this is at 0 K, for perfectly ordered crystals, without zero-point energy, spin–orbit coupling, a Hubbard U or long-range dispersion forces. VASP gives the energies, forces and stresses, and our own optimiser moves the atoms and the cell, with the stress corrected for the finite cutoff."}, "structure": {"origin_choice": 2, "cell": {"a": 3.867, "c": 5.078}, "sites": [["Sn", "2c", 0.25, 0.25, 0.2283], ["O", "2a", 0.75, 0.25, 0]], "relaxed_in": "PBE", "starting_structure": "a measured one from the Crystallography Open Database", "before_relaxation": {"space_group": "P4/nmm", "origin_choice": 2, "cell": {"a": 3.799, "c": 4.841}, "sites": [["Sn", "2c", 0.25, 0.25, 0.2369], ["O", "2a", 0.75, 0.25, 0]]}}, "values": {"volume_Å3_per_atom": 18.99, "density_g_per_cm3": 5.89, "formation_energy_eV_per_atom": -1.264, "band_gap_eV": 0.51, "least_direct_gap_eV": 1.93, "magnetic_order": "none"}, "measured": ["Measured at an unlisted temperature: a = 3.799 Å and c = 4.841 Å (Izumi, Journal of Solid State Chemistry, 1981; COD 1100021). The relaxed volume is 8.7% larger. In the measured cell, the relaxed fractional coordinates put every atom within 0.05 Å of its measured place."], "notes_on_the_results": {"notes": ["Relaxed SnO: space group P4/nmm, 4 atoms in the primitive cell, 18.99 Å³ per atom, 5.89 g/cm³", "Neighbours: Sn has 4 O at 2.25 Å [SnO₄, all to one side, with angles of 75 and 118°]. O has 4 Sn at 2.25 Å. The shortest Sn–Sn distance is 3.59 Å.", "The strongest bonds, judged by their lengths, form layers, and the shortest contact between those is Sn–Sn at 3.89 Å.", "Formation energy: −1.264 eV per atom, from grey Sn (space group Fd-3m) and O₂ molecules.", "Magnetism: no moments survive from a start with parallel spins.", "Band gap (PBE): 0.51 eV, indirect, from a point near k = (0.05, 0.05, 0) to M. The least direct gap is 1.93 eV, at Γ. Here k is in the reciprocal axes of the conventional cell."]}, "run_times": {"this_calculation": ["VASP, PBE single point (4 atoms, 64 k-points, spin-polarised, light settings): 14 s on 16 vCPUs (AMD EPYC).", "The learned potential PET-OMat, finite-difference Hessian to precondition DFT's relaxation, 2 runs (4 atoms): 6 to 7 s each on 4 vCPUs (AMD EPYC).", "VASP, PBE relaxation, 2 runs (4 atoms): 37 s (256 k-points, 3 steps) and 40 s (150 k-points, 4 steps) on 16 vCPUs (AMD EPYC).", "VASP, PBE single point with band energies (4 atoms, 256 k-points, bands at 170 k-points): 28 s on 16 vCPUs (AMD EPYC).", "Together these used 33 vCPU-minutes."]}}